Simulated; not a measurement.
{"formula": "V5NiPt4", "space_group": "P4/mmm", "property": "magnetocrystalline anisotropy and orbital moments", "method": {"name": "r²SCAN with spin–orbit coupling, in the projected form, by second variation, summed by tetrahedra, without the spins' canting", "program": "dft", "known_error": "On 20 ferromagnetic metals in our tests, given their measured structures and orders, it had the measured easy direction for 16 and the anisotropy constant within a factor of two for 10, but another order can reverse its sign. r²SCAN has no unique form for spins that can tilt. On 60 random magnets with small cells, in the DFT code but with smearing, older PAW data and coarser k-meshes, the spin–orbit part in its multicollinear form, which we trust less, differed from the projected form's by a median of 21%, and had the other sign for 6."}, "notes": ["In the calculated order, spins are opposed in all of the V1–V1 pairs at 2.69 Å and in all of the V2–V2 pairs at 2.69 Å. An element's sites are numbered as they come in the structure. The real crystal's pattern can be another.", "With so heavy an element, second variation can be a third off a self-consistent result.", "The anisotropy is for 0 K, and includes the dipolar energy. We haven't tested the orbital moments against measurements.", "The remaining notes are on the crystal's structure and ground state.", "r²SCAN can give a metal moments that are too large, or that the real one lacks, and can choose the wrong order."], "values": {"anisotropy_constant_MJ_per_m3": -1.13, "anisotropy_energy_meV_per_magnetic_atom": -0.2, "easy_plane_at_right_angles_to": "c", "direction_is_clear_of_the_k_point_error": true, "orbital_moments_μB": {"spins along c": {"V1": -0.003, "V2": -0.002, "V3": -0.008, "Ni": 0.026}, "spins along a": {"V1": 0.009, "V2": 0.01, "V3": -0.001, "Ni": 0.017}}}, "structure": {"cell": {"a": 2.691, "c": 19.024}, "sites": [["V", "1a", 0, 0, 0], ["V", "2g", 0, 0, 0.2048], ["V", "2g", 0, 0, 0.4097], ["Ni", "1d", 0.5, 0.5, 0.5], ["Pt", "2h", 0.5, 0.5, 0.1023], ["Pt", "2h", 0.5, 0.5, 0.3061]], "relaxed_in": "r²SCAN", "starting_structure": "a calculated one from the Alexandria database"}, "ground_state": {"method": "r²SCAN", "program": "dft", "energy_above_hull_meV_per_atom": 66, "magnetic_order": "ferrimagnetic"}, "notes_on_the_results": {"notes": ["Spin–orbit coupling is added to the collinear state by second variation. In r²SCAN the spin moments within atomic spheres are V1 ±1.06; V2 1.03 and −1.07; V3 1.16 and −1.06; Ni 0.40 μB. The magnetic atoms are taken to be those of V1, V2 and V3.", "The spins lie in the plane at right angles to c. Along c they cost 0.195 meV per magnetic atom more, so K = −1.13 MJ/m³, to within about 0.04 from the k-points and how they are summed.", "In meV per magnetic atom, the energy along a less that along c is made of −0.208 from spin–orbit coupling in second variation with smearing, +0.004 from removing the smearing and +0.008 from the dipolar fields between the atoms (without a sample's shape). Half the change in each element's spin–orbit energy is V +0.049, Ni −0.001, Pt −0.271. That splits what two elements cause together equally between them, and would add up to the first part if second order were exact.", "Orbital moments are means over a site's atoms, projected on orthogonalised (Löwdin) atomic orbitals, in second variation, and positive where parallel to the atom's spin.", "The dipolar part is summed over the spin density of the run without spin–orbit coupling. It leaves out each atom's field on itself, taking an atom to be all the points that lie nearest to it. With touching spheres as the atoms, it would be +0.009 meV per magnetic atom, in place of +0.008.", "In its projected form, r²SCAN sees the spin density only along the direction that is being tested, so a tilt of the spins away from that direction has no exchange field. Symmetry lets the spins cant when they lie along some of these directions. The projected form leaves out the energy of that canting, which can exceed the whole anisotropy, and reverse its sign.", "The finest k-mesh has 1,296 points. The directions' energies are summed on it by tetrahedra, which have no smearing but converge more slowly with the k-mesh. The density, the spin and orbital moments and the elements' shares have a Gaussian smearing of 0.1 eV. The PAW data and the cutoff, of 627 eV, are the defaults of the DFT code."]}, "run_times": {"this_property": ["r²SCAN single point (20 atoms, 162 k-points, spin-polarised): 72 s on 8 vCPUs (Intel Xeon).", "NumPy and SciPy, dipolar sum over the spin density: 15 s on 8 vCPUs (Intel Xeon).", "r²SCAN single point with force-theorem magnetic anisotropy, continued from the converged state, 2 runs (20 atoms, 162 k-points, spin-polarised): 3.0 min and 8.9 min (1,296-point k-mesh for the non-self-consistent bands) on 8 vCPUs (Intel Xeon).", "Together these used 1.8 vCPU-hours."]}}